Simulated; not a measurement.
{"formula": "VBrCl", "space_group": "P3m1", "property": "effective masses", "method": {"name": "r²SCAN+U+rVV10 without spin–orbit coupling or phonons, as the bare bands' conductivity masses, averaged over each edge's carriers at 300 K", "program": "The DFT code and BoltzTraP2 26.3.1"}, "notes": ["A carrier's mass is the harmonic mean over directions.", "The distance to the next band is the least at one k-point, among the states within 0.1 eV of the edge.", "The masses are averaged over magnetic domains.", "The moments are held in their order, which a real crystal may have lost at 300 K. Another order, even of nearly the same energy, can halve or double a heavy mass.", "The magnetic cell is 4 times as large as the crystal's primitive cell. That folds the bands, so the next band can be the same one, brought from another wavevector.", "These masses can depend strongly on the U, and with the same U two codes differed by a quarter in one of our tests. Real carriers in such a crystal may hop as small polarons, which are left out.", "The remaining notes are on the crystal's structure and ground state.", "In our tests on five chlorides and bromides, the gap in r²SCAN with a U was up to 1.5 eV too narrow.", "r²SCAN+U+rVV10 can choose the wrong magnetic order, or give one to a crystal that really has none."], "caution": "Some of these results are doubtful; see the notes after them.", "structure": {"cell": {"a": 3.684, "c": 6.004}, "sites": [["V", "1a", 0, 0, 0], ["Br", "1b", "1/3", "2/3", 0.2568], ["Cl", "1c", "2/3", "1/3", 0.7759]], "relaxed_in": "r²SCAN+U+rVV10 (U = 1 eV on V)", "starting_structure": "a calculated one from the Alexandria database"}, "values": {"electron_mass_mₑ": 4.5, "electron_masses_by_direction_mₑ": {"in the ab plane": 3.6, "along c": 8.7}, "electron_density_of_states_mass_mₑ": 10, "effective_density_of_conduction_states_at_300_K_per_cm3": 8.3e+20, "distance_to_the_next_conduction_band_of_its_spin_eV": 0.0, "hole_mass_mₑ": 11, "hole_masses_by_direction_mₑ": {"in the ab plane": 8.5, "along c": 36}, "hole_density_of_states_mass_mₑ": 16, "effective_density_of_valence_states_at_300_K_per_cm3": 1.6e+21, "distance_to_the_next_valence_band_of_its_spin_eV": 0.0}, "ground_state": {"method": "r²SCAN+U+rVV10", "program": "dft", "energy_above_hull_meV_per_atom": 10, "magnetic_order": "antiferromagnetic"}, "notes_on_the_results": {"notes": ["The remaining notes are on the crystal's structure and ground state.", "A non-collinear magnetic order, of which none was calculated, is likely to be lower.", "In its magnetic order, a distortion strains the crystal by up to 0.6% and shifts atoms by up to 0.03 Å, which is averaged out in the structure that is given."], "on_the_method": {"known_error": "We have no test on magnets or on bands as narrow as its electrons' and holes', whose masses depend strongly on the functional and the U, and whose real carriers often hop as small polarons."}}, "run_times": {"this_property": ["r²SCAN+U+rVV10 single point with band energies, 7 runs (12 atoms, 288 k-points, spin-polarised): from 19 s (bands at 57 k-points) to 3.0 min (bands at 320 k-points) on 16 vCPUs, summing to 8.5 min.", "BoltzTraP2, band interpolation and Boltzmann transport (12 atoms, 20 bands, 576 irreducible k-points): 40 s on 4 vCPUs (AMD EPYC).", "Together these used 2.3 vCPU-hours."]}}